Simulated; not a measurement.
{"formula": "MgWO4", "space_group": "P2/c", "property": "lattice thermal conductivity", "of": {"temperature_K": 300}, "method": {"name": "the phonons' Boltzmann equation with three-phonon, four-phonon and isotope scattering, and wave-like tunnelling between branches, on forces from r²SCAN", "program": "The DFT code, phono3py 4.13 and FourPhonon 1.3, with our own scripts for the force constants", "known_error": "In our test of r²SCAN near 300 K on 44 crystals that are bonded in three dimensions, it lay typically 13% above single crystals' measured values and 50% above polycrystals', and one in ten was off by a factor of 2."}, "notes": ["The crystal is taken as perfectly ordered, and any mixing of its elements on one kind of site, as in a solid solution, would usually lower the conductivity, and greatly if their masses differ widely.", "The conductivity is a mean over directions, for the perfect lattice as it is at 0 K, whether or not that survives to this temperature.", "The force constants were fitted to the forces in 118 randomly displaced supercells, with Born charges found by perturbation theory with r²SCAN.", "The strongest bonds set the cubic forces' share, which says little of a loosely held atom.", "The carriers' medians are weighted by the heat that each mode carries, and that of the free path needn't be the product of the other two. These medians follow whichever modes still carry the heat, so more scattering can raise them.", "Branches are counted from the lowest at each wavevector.", "The phonons' mesh has 729 wavevectors, and a listed mode's share of the heat is that of all its equivalent wavevectors together. The modes nearest Γ also stand for the longer waves that the mesh misses, so their shares, and those of the lowest frequencies, depend on the mesh.", "Tunnelling between branches is in the conductivity, and is left out of the shares of the heat and of the medians.", "The grains' walls are taken to scatter every phonon. The values by axis within one grain have the bulk crystal's tunnelling.", "An element's sites are numbered in the order in which the structure lists them.", "Wavevectors q are in the reciprocal axes of the conventional cell.", "The values leave out spin–orbit coupling.", "The remaining notes are on the crystal's structure and ground state.", "A crystal with this formula and space group has been made, but this one began from another, predicted structure, and needn't have the same arrangement of atoms.", "In a wide-gap oxide of Ti, V, Nb, Ta, Mo or W, the gap in r²SCAN is typically 0 to 15% below the measured edge of absorption, by our tests."], "values": {"conductivity_W_per_m_K": 6.5, "conductivity_by_axis_W_per_m_K": {"a": 7.6, "b": 6.1, "c": 6.5}, "principal_conductivities_W_per_m_K": [5.8, 6.1, 7.7], "isotopically_pure_conductivity_W_per_m_K": 6.6, "conductivity_in_100_nm_grains_W_per_m_K": 4.5, "conductivity_by_axis_within_one_100_nm_grain_W_per_m_K": {"a": 5.2, "b": 4.3, "c": 4.4}, "frequency_below_which_heat_is_carried_in_100_nm_grains_cm-1": {"50%": 81, "90%": 306}, "percent_of_heat_by_the_lowest_three_branches_in_100_nm_grains": 61, "lattice_thermal_diffusivity_mm2_per_s": 2.7, "isochoric_heat_capacity_MJ_per_m3_K": 2.45, "heat_carriers": {"median_free_path_nm": 30, "median_speed_km_per_s": 2.6, "median_lifetime_ps": 10, "percent_of_heat_capacity_that_carries_half_the_heat": 1.3}, "frequency_below_which_heat_is_carried_cm-1": {"50%": 62, "90%": 263}, "percent_of_heat_by_frequency_cm-1": {"0 to 50": 38, "50 to 100": 32, "100 to 150": 8, "150 to 200": 8, "200 to 250": 4, "250 to 300": 3, "300 to 350": 2, "350 to 400": 1, "over 400": 4}, "percent_of_heat_by_branch": {"1": 25, "2": 23, "3": 24, "4": 4, "5": 3, "6": 3, "7 to 36": 18}, "modes_that_carry_the_most_heat": [{"branch": 2, "at": "q = (1/9, 1/9, −1/9)", "equivalent_wavevectors": 4, "frequency_cm-1": 28, "speed_km_per_s": 2.7, "lifetime_ps": 110, "percent_of_heat": 3.2}, {"branch": 3, "at": "q = (0, 0, 1/9)", "equivalent_wavevectors": 2, "frequency_cm-1": 36, "speed_km_per_s": 5.0, "lifetime_ps": 48, "percent_of_heat": 2.7}, {"branch": 1, "at": "q = (1/9, 1/9, 0)", "equivalent_wavevectors": 4, "frequency_cm-1": 27, "speed_km_per_s": 2.6, "lifetime_ps": 96, "percent_of_heat": 2.6}, {"branch": 3, "at": "q = (0, 1/9, 1/9)", "equivalent_wavevectors": 4, "frequency_cm-1": 53, "speed_km_per_s": 4.9, "lifetime_ps": 27, "percent_of_heat": 2.6}, {"branch": 3, "at": "q = (0, 1/9, 0)", "equivalent_wavevectors": 2, "frequency_cm-1": 40, "speed_km_per_s": 5.7, "lifetime_ps": 32, "percent_of_heat": 2.3}, {"branch": 2, "at": "q = (0, 0, 1/9)", "equivalent_wavevectors": 2, "frequency_cm-1": 20, "speed_km_per_s": 3.1, "lifetime_ps": 100, "percent_of_heat": 2.3}, {"branch": 3, "at": "q = (1/9, 0, −1/9)", "equivalent_wavevectors": 2, "frequency_cm-1": 44, "speed_km_per_s": 5.5, "lifetime_ps": 32, "percent_of_heat": 2.2}, {"branch": 3, "at": "q = (1/9, 0, 0)", "equivalent_wavevectors": 2, "frequency_cm-1": 45, "speed_km_per_s": 5.7, "lifetime_ps": 29, "percent_of_heat": 2.2}], "heat_capacity_weighted_anharmonic_linewidth_percent_of_frequency": 1.9, "cubic_forces_at_classical_thermal_displacements_percent_of_harmonic": 14, "four_phonon_percent_of_heat_carrying_phonons_scattering": 6, "tunnelling_percent_of_conductivity": 5}, "structure": {"cell": {"a": 5.428, "b": 5.452, "c": 5.526, "beta": 116.69}, "sites": [["Mg", "2e", 0, 0.1315, 0.25], ["W", "2f", 0.5, 0.6497, 0.25], ["O", "4g", 0.222, 0.1359, 0.6739], ["O", "4g", 0.3104, 0.3854, 0.349]], "relaxed_in": "r²SCAN", "starting_structure": "a calculated one from the Alexandria database"}, "ground_state": {"method": "r²SCAN", "program": "dft", "energy_above_hull_meV_per_atom": 51, "magnetic_order": "none"}, "notes_on_the_results": {"notes": ["The direction of the lowest principal value lies 13° from the normal to a and b.", "The conductivity would be 6% higher without four-phonon scattering, and 1% lower in the relaxation-time approximation.", "Our own correction for the longest sound waves, which phono3py's mesh samples poorly, gives 12% of the conductivity.", "Tunnelling isn't calculated again for the mean values without four-phonon scattering, with one isotope of each element and in grains, but is held at 0.31 W/(m K).", "By the fitted force constants, the lowest optical mode at Γ is 95 cm⁻¹, with 68% of its kinetic energy on W and 30% on O (26% on O1); and the lowest mode of the waves that double the cell, at q = (0, 0, 1/2), is 62 cm⁻¹, with 67% of its kinetic energy on W and 23% on O (16% on O1).", "A separate calculation of its harmonic spectrum, by frozen waves, found no imaginary mode at its own wavevectors.", "The remaining notes are on the crystal's structure and ground state.", "The crystal lies 51 meV per atom above another structure of this formula, a measured one (COD 9013903) in space group P2/c too but 10% smaller in volume."]}, "run_times": {"this_property": ["Drawing of randomly displaced supercells: 2 s on 4 vCPUs (Intel Xeon).", "r²SCAN single point, 32 runs: from 10 s (48 atoms, 12 k-points) to 17 s (60 atoms, 2×2×2 k-mesh) on 16 vCPUs (AMD EPYC), summing to 6.8 min.", "r²SCAN single point, 90 runs: from 11 s (36 atoms, 12 k-points) to 29 s (48 atoms, 9 k-points) on 4 vCPUs (AMD EPYC), summing to 30 min.", "r²SCAN DFPT permittivity and Born charges with their ground state (12 atoms, 72 k-points, further k-points of its own for the field's response): 8 s on 16 vCPUs (AMD EPYC).", "phono3py and FourPhonon, phonon Boltzmann transport with three-phonon scattering and randomly sampled four-phonon processes, after a fit of force constants to given forces (12 atoms, 729 three-phonon q-points): 6.2 min on 16 vCPUs (AMD EPYC).", "Together these used 5.5 vCPU-hours."]}}